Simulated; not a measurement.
{"formula": "CsPbPSe4", "space_group": "Pnma", "property": "refractive index and optical absorption", "method": {"name": "r²SCAN+rVV10 by independent particles, moved to HSE06's gap, without excitons, local fields, phonons or spin–orbit coupling", "program": "dft", "known_error": "In our tests on 54 crystals with direct gaps over 1.2 eV, it missed the refractive index measured below the gap by 3% on average, while Abbe numbers were about a quarter too high, and absorption near the edge was often only half the measured."}, "notes": ["Local fields, which are strong in a molecule or a molecular ion, would lower the index most along its bonds, and can halve the birefringence. If p, d or f levels of Pb form a band edge, spin–orbit coupling mixes them, which can brighten a weak or forbidden transition, though not one that parity forbids, and can shrink the spread between polarisations.", "The onsets share the error of HSE06's gap. In our tests on 56 compounds of Tl, Pb or Bi, HSE06 without spin–orbit coupling missed the measured gap by 0.5 eV on average, and was usually too wide.", "Coordinates of k are in the reciprocal axes of the conventional cell.", "The remaining notes are on the crystal's structure and ground state.", "With spin–orbit coupling a gap in r²SCAN+rVV10 is usually too narrow, so it needn't be nearer the real one than the gap without."], "caution": "Some of these results are doubtful; see the notes after them.", "structure": {"cell": {"a": 18.29, "b": 7.077, "c": 6.723}, "sites": [["Cs", "4c", 0.2116, 0.25, 0.0106], ["Pb", "4c", 0.4798, 0.25, 0.7861], ["P", "4c", 0.4077, 0.25, 0.2789], ["Se", "4c", 0.0251, 0.25, 0.1444], ["Se", "4c", 0.3372, 0.25, 0.5432], ["Se", "8d", 0.114, 0.499, 0.5921]], "relaxed_in": "r²SCAN+rVV10", "starting_structure": "a calculated one from the Materials Project"}, "values": {"refractive_index_at_long_wavelengths": 2.5, "electronic_permittivity": 6.27, "refractive_index_at_589_nm": 2.72, "refractive_index_at_589_nm_by_polarisation": {"along a": 2.62, "along b": 2.73, "along c": 2.8}, "birefringence_at_long_wavelengths": 0.104, "birefringence_at_589_nm": 0.177, "abbe_number": null, "onset_of_direct_absorption_at_1_per_μm_eV": 2.62, "onset_above_band_gap_eV": 0.27, "onset_of_direct_absorption_at_10_per_μm_eV": 3.2, "direct_absorption_at_589_nm_per_μm": 0, "efficiency_of_an_ideal_solar_cell_0.5_μm_thick_by_direct_absorption_percent": 9.3}, "ground_state": {"method": "r²SCAN+rVV10", "program": "dft", "energy_above_hull_meV_per_atom": 0, "magnetic_order": "none"}, "notes_on_the_results": {"notes": ["Every transition is moved up by 0.49 eV, which makes the least direct gap 2.42 eV, as in HSE06. The band gap in HSE06 is 2.35 eV, and without phonons nothing is absorbed between the two.", "The transition across r²SCAN+rVV10's least direct gap, at the zone-boundary point k = (0, 0, 0.5), is forbidden or nearly so: its Kane energy 2|p|²/m is under 0.01 eV. The first transition at that point whose mean Kane energy is 1 eV or more lies 0.86 eV higher.", "Some polarisation reaches 1 per μm at 2.56 eV, and at 2.80 eV all of them do, a spread of 0.24 eV. By axis, it is first reached at 2.80 eV along a, 2.56 eV along b and 2.62 eV along c.", "Up to 9 eV, the mean ε₂, smoothed by 0.1 eV, has peaks of 11 at 5.2 eV and 5.7 at 7.1 eV.", "The mean index rises by 0.2498 from 656 to 486 nm, for an Abbe number of 6.9, which doesn't count, since the crystal absorbs at or near those wavelengths.", "Sunlight (AM1.5G) offers 8.2 mA/cm² above the band gap of 2.35 eV, of which a film 500 nm thick on a mirror, with no reflection at its front, absorbs 5.0 by direct transitions. With only the radiative loss of a perfect absorber with that gap, a film's efficiency would be 9.3%.", "Spin–orbit coupling, which is left out, narrows the least direct gap by 0.18 eV, and may move the onsets by as much.", "The remaining notes are on the crystal's structure and ground state.", "The ground state's band edges weren't searched for again with spin–orbit coupling, so its gap with that may be too wide.", "Spin–orbit coupling narrows the gap in r²SCAN+rVV10 little, if at all. In our tests on such compounds of Pb, Bi or Po, that gap was typically 20 to 30% narrower than HSE06's, which may itself be too wide."]}, "run_times": {"this_property": ["HSE06 single point with band energies (28 atoms, 12 k-points, bands at 8 k-points): 98 s on 32 vCPUs (Intel Xeon).", "r²SCAN+rVV10 single point with independent-particle optics (28 atoms, 18 k-points, 335 bands, k·p interpolation between the k-points): 4.6 min on 4 vCPUs (Intel Xeon).", "r²SCAN+rVV10 single point with independent-particle optics (28 atoms, 18 k-points, 1 k-point for the optics, 53 empty bands): 36 s on 16 vCPUs (Intel Xeon).", "Together these used 80 vCPU-minutes."]}}